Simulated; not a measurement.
{"formula": "PdTiO4", "space_group": "I4_1md", "property": "point defect", "of": {"defect": "Ta on Ti's site"}, "method": {"name": "HSE06 supercell at one k-point, with the atoms held where r²SCAN left them after a search in PBEsol, and corrected for its size", "program": "VASP 6.6.1, with our DFT code for the band gap and the permittivities, and pydefect 0.10.1 for the correction"}, "notes": ["Charges from +1 to −1 were calculated, in a supercell of 96 atoms whose images lie 11.0 Å apart. There, at one mean-value k-point, away from Γ, VASP relaxed ten defect structures with PBEsol, and then, with r²SCAN, the best at each charge that the defect held. A relaxation stops, often at its first step in the second functional, once it is predicted to gain under 4 meV more in the first or 8 meV in the second, and that gain is counted. One that runs out of steps may have up to 50 meV left. The size correction (after Kumagai and Oba) uses a static permittivity of 30 to 51 by axis.", "Only the nearest neighbours are listed, so longer bonds may be left out.", "Spin–orbit coupling is left out, though it is strong in the 5d shell of Ta, so any level or spin that involves that shell is less sure."], "caution": "Some of these results are doubtful; see the notes after them.", "structure": {"cell": {"a": 6.477, "c": 6.044}, "sites": [["Pd", "4a", 0, 0, 0], ["Ti", "4a", 0, 0, 0.4919], ["O", "8b", 0, 0.305, 0.5038], ["O", "8b", 0, 0.306, 0.99]], "relaxed_in": "r²SCAN", "starting_structure": "a calculated one from the Alexandria database"}, "values": {"host_band_gap_eV": 2.16, "stable_charges": [1, 0], "further_charges_may_be_stable": true, "transition_levels": [{"charges": "+1/0", "above_valence_band_eV": null, "below_conduction_band_eV": null}]}, "ground_state": {"method": "r²SCAN", "program": "our DFT code", "energy_above_hull_meV_per_atom": 27, "magnetic_order": "none"}, "notes_on_the_results": {"notes": ["VASP then ran HSE06 on two of the defect's structures and on the perfect cell, with the atoms held. Those are the states that were stable in r²SCAN or might become so, with any other spin that lay lowest in PBEsol but that neither of the two could hold, and the hybrid hasn't tested any other charge. The valence-band top is the perfect cell's highest level, moved by r²SCAN's step from its k-point to the true top, and the gap of 2.2 eV is HSE06's by our DFT code.", "As the Fermi level rises through the gap, the defect's charge goes from +1 to 0. (+1/0) isn't settled: at a charge of 0, not every starting structure settled in the search for a distortion that traps its electron. It isn't known whether the defect can turn negative.", "Counting from the valence-band top, the study from r²SCAN's energies, in the same gap, has (+1/0) not settled.", "At a charge of +1, it has 6 O at 1.98 Å, where Ti had 6 O at 1.91 to 1.98 Å.", "In HSE06 some of the charge is in a band at a charge of 0, so that state is left out.", "Where Ta has a partly filled d or f shell, its levels are less sure, since its structures and spins come from semilocal functionals, and a hybrid too can misplace such a shell. At a charge of −1 the extra electrons spread widely from each of the search's usual starting structures that settled in PBEsol, whose conduction band lies too low. So four distorted starting structures were relaxed again at a k-point where that band lies 0.31 eV higher. None gave a settled structure with those electrons localised in the gap. A DX centre isn't ruled out.", "These further numbers aren't settled. A state at a charge of 0 isn't counted, since some of the charge is in a band. If it is counted, then by HSE06's own states, at +1 and 0, (+1/0) lies 0.19 eV below the conduction-band bottom. The energy of so spread an electron depends on the cell. At its one k-point, the perfect crystal's lowest empty level lies 0.02 eV above the conduction-band bottom, and the electron gains up to 0.13 eV by exchange with itself.", "The remaining notes are on the crystal's structure and ground state.", "In our tests on compounds of Rh, Ir, Pd, Pt or Au with oxygen or a halogen, so narrow a gap in r²SCAN was typically 45 to 65% narrower than HSE06's, which may itself be too wide."], "on_the_method": {"known_error": "Twenty donors' levels were 0.13 eV from measured ones on average, but the eight deeper than 0.1 eV were 0.3 off and the worst 1.2."}}, "run_times": {"this_property": ["Our DFT code, r²SCAN single point (12 atoms, 72 k-points): 9 s on 4 vCPUs (Intel Xeon).", "Our DFT code, HSE06 single point with band energies (12 atoms, 5×5×5 k-mesh, bands at 5 k-points): 54 s on 16 vCPUs (Intel Xeon).", "Our DFT code, r²SCAN single point with band energies (12 atoms, 192 k-points, bands at 4 k-points): 11 s on 4 vCPUs (Intel Xeon).", "Our DFT code, r²SCAN DFPT Γ-point phonons, permittivity and Born charges with their ground state (12 atoms, 192 k-points, further k-points of its own for the field's response): 56 s on 16 vCPUs (Intel Xeon).", "pydefect, finite-size charge corrections, 11 runs: 2 to 3 s each on 4 vCPUs, summing to 24 s.", "Its runs, timed or not, include those on the perfect crystal, and the semilocal search for the defect's structures."]}}